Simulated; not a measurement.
{"reaction": "[Au(C₃H₄N₂)(H₂O)]⁺ + C₃H₄N₂ ⇌ [Au(C₃H₄N₂)₂]⁺ + H₂O", "what": "Binding of C₃H₄N₂, to give Au(I) with 2 × pyrazole, at a net charge of +1", "ligand": {"name": "pyrazole", "as_a_neutral_molecule": "C₃H₄N₂", "SMILES_without_its_movable_protons,_and_with_its_donors_numbered": "c1cc[n-:1][n:2]1"}, "about": "An equilibrium in water at 25 °C and infinite dilution, of the sort that decides what wet etches, cleans and polishes dissolve and keep in solution. A complex here has one central atom, and is given in its lowest form found, with whatever number of bound waters that has. Ions and ligands are crossed to fill series, so many of these species would really precipitate, polymerise or react further, or form too slowly to be seen, and none of that is considered.", "series": ["Binding of C₃H₄N₂, to give M(I) with 2 × pyrazole, at a net charge of +1", "Binding of L, with a charge of 0, to give Au(I) with 2 × L, at a net charge of +1", "Binding of C₃H₄N₂, to give Au(I) with n × pyrazole, at a net charge of +1"], "method": {"solvent": "There are two models of the water, both inside a continuum. The fuller one gives each solute 12 explicit outer waters, beyond any that are bound to its centre. The other has no outer waters. The continuum has no hydrogen bonds, and hydrates small or highly charged ions too weakly, so without outer waters a reaction that neutralises charge is often too favourable by many powers of ten.", "structures": "The learned potential OrbMol-v2, with a cheap continuum and corrections from DFT, searched the number of bound waters, the donors, the protons' places, the shape and the conformation. The lowest forms were then relaxed in B3LYP-D4 by PySCF, in C-PCM water with SMD's radii, with def2-SVP on H to F, def2-TZVP on heavier atoms (less the main groups' f functions), and diffuse functions on N, chalcogens and halogens. They were ranked by their free energy in ωB97M-V, the main method, less 8 kJ/mol for each bound water, which is our estimate of its gain from outer waters. The lowest was given outer waters, as were any close second and any likely form with one or two more bound waters, which may last only among outer ones. The lowest of those was then taken, by that method and the potential's vibrations, or by DFT's own where those were in doubt. It's used in every method. The model with no outer waters uses the form from which that cluster was begun, which needn't be its own lowest. Except under its clusters, a species is described below as it is with no outer waters.", "outer_waters": "The learned potential searched about 250 arrangements of the outer waters on that form, and B3LYP-D4 relaxed the whole of the likeliest cluster in which the solute keeps its protons and ligands. Its vibrations are from one-sided differences of DFT's forces, less the potential's estimate of their anharmonic error. A solute X has the chemical potential of X(H₂O)₁₂, less that of (H₂O)₁₂ at a twelfth of the liquid's concentration. One minimum so stands for the liquid's many arrangements. Bound waters may come off as it relaxes, which leaves more than 12 outer ones, and those further ones are subtracted at water's own chemical potential. The solute's conformation isn't searched again among the waters, so it may keep an inner hydrogen bond that they would really open. A free ligand, or an ion with only water's ligands, usually has the mean of two or three independent searches. Any CCSD(T) value with outer waters is ωB97M-V's, plus what CCSD(T) changes in the reaction without them, in which each proton is for this counted as H₃O⁺ less H₂O. There is none if a species has another form among the waters.", "free_energies": "All methods share the terms for nuclear motion: a rigid rotor with B3LYP-D4's unscaled harmonic vibrations, from differences of its forces, with Grimme's free-rotor entropy for modes under about 100 cm⁻¹. Small imaginary wavenumbers, which waters' nearly free turns often give, count as real. The terms include the spin's multiplicity and the symmetry number, which for a complex and its clusters is that of its donors on the nearest ideal polyhedron, halved if it's chiral and its ligand isn't. A linear complex has the whole molecule's, if that is larger. Other forms, conformers and orbital degeneracy aren't counted. Solutes are at 1 mol/L, and water is the pure liquid.", "energies": "Final energies are single points by PySCF, in the def2-TZVPD basis with density fitting, in SMD's continuum of water at 25 °C, with SMD18's radii for Br and I and at least 2 Å for each metal. Elements past Kr have def2's scalar-relativistic core potentials, and there is no other relativity, no spin–orbit coupling and no counterpoise correction. The second continuum is C-PCM, with 1.2 times the van der Waals radii (1.32 Å for H, and at least 2.4 Å for metals) and no surface tensions. The values in a vacuum are on the same structures. There most ions with two or more negative charges don't bind their last electrons, which only the basis holds in. CCSD(T) is a composite estimate of its basis limit in a vacuum, with ωB97M-V's solvation energy added: Hartree–Fock in quadruple zeta, MP2's correlation extrapolated from triple and quadruple zeta (both by PySCF), and Psi4's DLPNO-CCSD(T) less its local MP2 in triple zeta, with its normal cut-offs, but for a tight one on pairs and looser ones on triples. The bases are jun-cc-pV(n+d)Z for H, B to F and Al to Cl, cc-pwCVnZ for the d block, and aug-cc-pwCVnZ less its highest diffuse shell for the heavier p block, with core potentials from Cu on. The d block's outer cores and the heavier p block's d shells are correlated, and other cores are frozen. On 14 small reactions of ours, the local approximation was 0.014 eV (0.6% of their mean size) from canonical CCSD(T) on average, and at most 0.04 eV (3%), and bound every complex a little too weakly.", "water": "With outer waters, a water molecule's chemical potential is the step from (H₂O)₁₂ to (H₂O)₁₃, by the means of about 16 searches of each. Without them, it's that of one molecule in the continuum, at 55.34 mol/L.", "properties": "Charges, spins and Wiberg's bond orders are of ωB97M-V's orbitals in SMD, in intrinsic atomic orbitals that are built on the free atoms' Hartree–Fock orbitals. The frontier levels are that calculation's too, where the lowest empty one is often a diffuse state, and the dipole is about the centre of mass.", "tests": "Of 464 species that were searched again with twice the starts, 13 came out over 14 kJ/mol lower with outer waters, which is 2.5 powers of ten in a constant, and 13 as much higher. The largest fall was 25 kJ/mol. Of 925 searches of outer waters on ions that had several, 1 ended over 25 kJ/mol above their middle one, or the lower of two. Such a stray is left out, but wouldn't be noticed in a complex with a ligand, which nearly always has only one. In 189 reactions with no outer waters, ωB97M-V/def2-QZVPPD was 2.9 kJ/mol from the main method on average (4.2% of their free energies' mean size). In 189 reactions with no outer waters, ωB97M-V by Psi4 was 0.9 kJ/mol from the main method on average (1.3% of their free energies' mean size).", "runs": "The runs below include those on rival forms, whose warnings needn't apply to the forms that are used."}, "results": [{"model": "with 12 outer waters", "equation": "[Au(C₃H₄N₂)(H₂O)]⁺ + C₃H₄N₂ ⇌ [Au(C₃H₄N₂)₂]⁺ + H₂O", "known_error": "Against 553 binding constants that were measured, or follow from measured constants, ωB97M-V's values with 12 outer waters were 2.5 powers of ten off on average (50% of their mean size), with a mean error of +1.8. The other methods' average misses were: PBE0-D3(BJ) 3.3, r²SCAN-D4 2.9, CCSD(T) 2.5 (on 131). Between like-charged cases that differ only in the ion or the ligand, the 2741 changes were off by 67% of their measured mean size, and 92% of the 1754 of a power of ten or more had the right sign. Within one oxidation state, the 2708 changes were off by 67% of their measured mean size, and 92% of the 1736 of a power of ten or more had the right sign. The check of ωB97M-V, whose marks were 2 powers of ten, 50% and 85%, was missed. For the 270 with a ligand that we class, like this one, as binding by one donor, the mean error was +0.3, with a standard deviation of 1.9. For the 8 with this case's charges, the mean error was +0.3, with a standard deviation of 1.5. Too few have this ion or this ligand to give an error for those.", "scatter": "Independent searches of one solute's outer waters scatter by about 6 kJ/mol, which here is a standard deviation of about 1.5 in the value.", "log₁₀ K of binding": {"ωB97M-V": 8.7, "PBE0-D3(BJ)": 8.1, "r²SCAN-D4": 8.4, "CCSD(T)": 9.9}, "agreement": "The 4 methods agree in sign, and span 1.8, or 21% of ωB97M-V's value. They share the structures and the model of the water, whose errors aren't in that spread."}, {"model": "with no outer waters", "equation": "[Au(C₃H₄N₂)(H₂O)]⁺ + C₃H₄N₂ ⇌ [Au(C₃H₄N₂)₂]⁺ + H₂O", "known_error": "Against 553 binding constants that were measured, or follow from measured constants, ωB97M-V's values with no outer waters were 9.3 powers of ten off on average (185% of their mean size), with a mean error of +9.3. The other methods' average misses were: PBE0-D3(BJ) 10.0, r²SCAN-D4 10.1, LC-ωPBE-D3(BJ) 10.4, CCSD(T) 9.1 (on 188). Between like-charged cases that differ only in the ion or the ligand, the 2741 changes were off by 121% of their measured mean size, and 93% of the 1754 of a power of ten or more had the right sign. Within one oxidation state, the 2708 changes were off by 120% of their measured mean size, and 93% of the 1736 of a power of ten or more had the right sign. The check of ωB97M-V, whose marks were 2 powers of ten, 50% and 85%, was missed. For the 270 with a ligand that we class, like this one, as binding by one donor, the mean error was +6.9, with a standard deviation of 5.1. For the 8 with this case's charges, the mean error was +3.2, with a standard deviation of 1.3. Too few have this ion or this ligand to give an error for those.", "log₁₀ K of binding": {"ωB97M-V": 8.6, "PBE0-D3(BJ)": 10.0, "r²SCAN-D4": 9.7, "LC-ωPBE-D3(BJ)": 10.0, "CCSD(T)": 9.9}, "agreement": "The 5 methods agree in sign, and span 1.4, or 16% of ωB97M-V's value. They share the structures and the model of the water, whose errors aren't in that spread.", "in_another_continuum": {"ωB97M-V in C-PCM": 9.8}}], "free_energy's_parts_kJ_per_mol": {"ωB97M-V energy in a vacuum": -112.9, "ωB97M-V SMD solvation": 43.8, "B3LYP-D4 nuclear motion, with spin and symmetry": 19.8, "total with no outer waters": -49.3, "ωB97M-V change to the model with outer waters": -0.5, "total with 12 outer waters": -49.7}, "species": [{"species": "[Au(C₃H₄N₂)(H₂O)]⁺", "spin": "singlet", "coordination_number": 2, "shape": "linear", "opposite_each_other": ["H₂O and ring N of C₃H₄N₂"], "bonds_to_the_centre": [{"donor": "ring N of C₃H₄N₂", "B3LYP-D4_lengths_Å": [2.007], "ωB97M-V_bond_orders": [0.46]}, {"donor": "H₂O", "B3LYP-D4_lengths_Å": [2.082], "ωB97M-V_bond_orders": [0.28]}], "ωB97M-V_charges_e": {"Au": 0.55, "C₃H₄N₂": 0.27, "H₂O": 0.18}, "the_ligands'_movable_protons_are_on": {"ring N": 1}, "most_positive_proton": {"on": "O", "ωB97M-V_charge_e": 0.455, "B3LYP-D4_bond_length_Å": 0.974}, "ωB97M-V_levels_eV": {"highest filled": -9.859, "lowest empty": 0.656}, "ωB97M-V_dipole_D": 3.94, "ωB97M-V_SMD_solvation_energy_kJ_per_mol": -251.7, "CCSD_T1_diagnostic": 0.0136, "B3LYP-D4_zero_point_energy_kJ_per_mol": 259.1, "symmetry_number": 1, "searched": {"relaxations by the learned potential": 176, "constitutions ranked by DFT": 6, "forms that DFT began to relax": 8}, "its_clusters_with_outer_waters": [{"hydrogen_bonds_given_to_the_outer_waters": 3, "hydrogen_bonds_taken_from_them": 1, "ωB97M-V_charge_on_them_e": 0.26, "B3LYP-D4_bonds_to_the_centre_Å": {"ring N of C₃H₄N₂": [2.011], "H₂O": [2.059]}, "ωB97M-V_chemical_potential_less_that_with_no_outer_waters_kJ_per_mol": -9.1}]}, {"species": "C₃H₄N₂", "spin": "singlet", "the_ligands'_movable_protons_are_on": {"ring N": 1}, "most_positive_proton": {"on": "N", "ωB97M-V_charge_e": 0.366, "B3LYP-D4_bond_length_Å": 1.018}, "ωB97M-V_most_negative_donor's_charge_e": -0.34, "ωB97M-V_levels_eV": {"highest filled": -9.419, "lowest empty": 1.356}, "ωB97M-V_dipole_D": 3.29, "ωB97M-V_SMD_solvation_energy_kJ_per_mol": -28.4, "CCSD_T1_diagnostic": 0.012, "B3LYP-D4_zero_point_energy_kJ_per_mol": 186.8, "symmetry_number": 1, "searched": {"relaxations by the learned potential": 132, "constitutions ranked by DFT": 1, "forms that DFT began to relax": 1}, "its_clusters_with_outer_waters": [{"hydrogen_bonds_given_to_the_outer_waters": 1, "hydrogen_bonds_taken_from_them": 2, "ωB97M-V_charge_on_them_e": -0.06, "ωB97M-V_chemical_potential_less_that_with_no_outer_waters_kJ_per_mol": 16.0}, {"hydrogen_bonds_given_to_the_outer_waters": 1, "hydrogen_bonds_taken_from_them": 2, "ωB97M-V_charge_on_them_e": -0.07, "ωB97M-V_chemical_potential_less_that_with_no_outer_waters_kJ_per_mol": 16.1}, {"hydrogen_bonds_given_to_the_outer_waters": 1, "hydrogen_bonds_taken_from_them": 2, "ωB97M-V_charge_on_them_e": -0.06, "ωB97M-V_chemical_potential_less_that_with_no_outer_waters_kJ_per_mol": 13.5}]}, {"species": "[Au(C₃H₄N₂)₂]⁺", "spin": "singlet", "coordination_number": 2, "shape": "linear", "bonds_to_the_centre": [{"donor": "ring N of C₃H₄N₂", "B3LYP-D4_lengths_Å": [2.026, 2.026], "ωB97M-V_bond_orders": [0.4, 0.4]}], "ωB97M-V_charges_e": {"Au": 0.51, "C₃H₄N₂, on average": 0.25}, "the_ligands'_movable_protons_are_on": {"ring N": 2}, "most_positive_proton": {"on": "N", "ωB97M-V_charge_e": 0.383, "B3LYP-D4_bond_length_Å": 1.019}, "ωB97M-V_levels_eV": {"highest filled": -9.847, "lowest empty": 1.059}, "ωB97M-V_dipole_D": 3.02, "ωB97M-V_SMD_solvation_energy_kJ_per_mol": -205.4, "CCSD_T1_diagnostic": 0.0137, "B3LYP-D4_zero_point_energy_kJ_per_mol": 385.6, "symmetry_number": 2, "searched": {"relaxations by the learned potential": 220, "constitutions ranked by DFT": 5, "forms that DFT began to relax": 10}, "B3LYP-D4_harmonic_wavenumbers_cm⁻¹": "18 41 44 146 148 237 248 252 290 572 577 624 626 671 672 778 781 896 897 919 919 940 941 967 967 1056 1057 1081 1081 1141 1143 1210 1212 1295 1296 1399 1399 1447 1449 1524 1525 1566 1567 3267 3268 3275 3275 3286 3286 3597 3598", "B3LYP-D4_atoms_Å": "Au 0.000 0.000 0.000; C -1.123 3.149 -2.496; C -0.397 3.911 -1.587; C 0.075 2.995 -0.636; N -0.339 1.757 -0.951; N -1.064 1.870 -2.082; H -1.670 3.418 -3.397; H -0.232 4.985 -1.610; H 0.684 3.158 0.250; C 0.031 -3.448 2.349; C 1.229 -3.691 1.686; C 1.397 -2.600 0.821; N 0.365 -1.751 0.953; N -0.453 -2.281 1.884; H -0.508 -4.011 3.108; H 1.891 -4.544 1.811; H 2.198 -2.382 0.117; H -1.484 1.047 -2.513; H -1.312 -1.803 2.152", "its_clusters_with_outer_waters": [{"hydrogen_bonds_given_to_the_outer_waters": 2, "hydrogen_bonds_taken_from_them": 0, "ωB97M-V_charge_on_them_e": 0.16, "B3LYP-D4_bonds_to_the_centre_Å": {"ring N of C₃H₄N₂": [2.026, 2.028]}, "ωB97M-V_chemical_potential_less_that_with_no_outer_waters_kJ_per_mol": -3.4}], "the_first_cluster's_B3LYP-D4_atoms_Å": "Au 0.000 0.000 0.000; C -0.784 2.263 -3.401; C -0.286 3.311 -2.630; C 0.047 2.727 -1.400; N -0.234 1.413 -1.433; N -0.738 1.147 -2.654; H -1.166 2.233 -4.420; H -0.179 4.353 -2.919; H 0.469 3.175 -0.503; C -0.005 -3.391 2.401; C 0.734 -2.596 3.275; C 0.854 -1.358 2.625; N 0.225 -1.411 1.439; N -0.288 -2.650 1.317; H -0.349 -4.421 2.475; H 1.134 -2.876 4.246; H 1.354 -0.446 2.943; H -1.032 0.175 -2.912; H -0.859 -2.883 0.472; O -1.536 -1.415 -3.314; H -2.515 -1.357 -3.447; H -1.464 -1.944 -2.483; O -5.372 -5.566 -6.147; H -5.460 -5.129 -7.009; H -5.024 -6.447 -6.357; O -3.806 -4.147 -4.370; H -4.330 -4.660 -5.030; H -2.905 -4.014 -4.751; O -3.602 -0.801 -0.376; H -3.659 -0.149 -1.090; H -3.389 -0.289 0.450; O -3.629 -3.820 2.180; H -2.856 -4.272 1.809; H -4.178 -3.572 1.393; O -4.279 -1.550 -3.624; H -4.242 -2.497 -3.905; H -4.666 -1.569 -2.735; O -2.778 -1.641 3.607; H -1.856 -1.813 3.852; H -3.058 -2.436 3.086; O -5.108 -3.117 -0.035; H -4.677 -3.717 -0.684; H -4.693 -2.242 -0.202; O -3.610 -4.744 -1.750; H -3.706 -4.632 -2.732; H -3.525 -5.696 -1.590; O -1.813 -2.812 -0.943; H -2.453 -2.098 -0.704; H -2.377 -3.582 -1.191; O -1.274 -3.437 -5.199; H -1.239 -2.698 -4.544; H -0.565 -4.042 -4.935; O -3.017 0.484 1.931; H -2.137 0.880 1.827; H -2.886 -0.268 2.565"}], "run_times": ["a search by a learned potential (OrbMol-v2, with a cheap continuum), with single points and forces by B3LYP-D4 in C-PCM water in PySCF (16 atoms): 195 s on 8 vCPUs (AMD EPYC).", "relaxation of the likeliest forms by B3LYP-D4 in C-PCM water, in PySCF, 2 runs (16 to 22 atoms): 284 to 771 s each on 8 vCPUs (AMD EPYC, Intel Xeon).", "a search by a learned potential (OrbMol-v2, with a cheap continuum), with single points by B3LYP-D4 in C-PCM water in PySCF, 2 runs (3 to 9 atoms): 18 to 88 s each on 8 vCPUs (AMD EPYC).", "relaxation of the likeliest forms by B3LYP-D4 in C-PCM water, in PySCF, 2 runs (3 to 9 atoms): 17 to 26 s each on 4 vCPUs (AMD EPYC).", "vibrations by B3LYP-D4 in C-PCM water, in PySCF, 3 runs (3 to 13 atoms): 5 to 317 s each on 4 vCPUs (AMD EPYC, Intel Xeon).", "def2-TZVPD single points in PySCF, in four functionals in SMD water, and in ωB97M-V also in C-PCM and a vacuum, 7 runs (3 to 19 atoms): 11 to 533 s each on 4 vCPUs (AMD EPYC, Intel Xeon).", "a search for forms with more bound waters by a learned potential (OrbMol-v2, with a cheap continuum), with single points by B3LYP-D4 in C-PCM water in PySCF, 2 runs (16 to 22 atoms): 43 to 75 s each on 8 vCPUs (AMD EPYC).", "a search of outer waters by a learned potential (OrbMol-v2, with a cheap continuum), 5 runs (45 to 55 atoms): 779 to 1,319 s each on 32 vCPUs (AMD EPYC).", "relaxation with outer waters by B3LYP-D4 in C-PCM water, in PySCF, 5 runs (45 to 55 atoms): 387 to 1,045 s each on 16 vCPUs (AMD EPYC, Intel Xeon).", "vibrations with outer waters by B3LYP-D4 in C-PCM water, in PySCF, 7 runs (45 to 55 atoms): 1,216 to 3,005 s each on 32 vCPUs (AMD EPYC, Intel Xeon).", "def2-TZVPD single points in PySCF, in three functionals in SMD water, 4 runs (45 to 49 atoms): 629 to 1,079 s each on 16 vCPUs (AMD EPYC, Intel Xeon).", "a search by a learned potential (OrbMol-v2, with a cheap continuum), with single points and forces by B3LYP-D4 in C-PCM water in PySCF (22 atoms): 306 s on 16 vCPUs (AMD EPYC).", "vibrations by B3LYP-D4 in C-PCM water, in PySCF (19 atoms): 335 s on 16 vCPUs (AMD EPYC).", "def2-TZVPD single points in PySCF, in three functionals in SMD water (55 atoms): 1,185 s on 32 vCPUs (AMD EPYC)."]}